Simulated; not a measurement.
{"formula": "SrLaAu2", "space_group": "P4/mmm", "property": "Mössbauer parameters", "of": {"nucleus": "197Au"}, "method": {"name": "r²SCAN", "program": "dft", "known_error": "Those of linear gold(I) were 11 to 38% too small, and those of square-planar gold(III) up to 1.9 mm/s off, most of all where the measured one is near zero."}, "notes": ["Spin–orbit coupling is left out, which can move the gradients at and beside Au. In our tests it moved some heavy elements' by next to nothing, and Bi's in Bi₂Se₃ by over half.", "The line was fitted to shifts from −1.47 to +2.45 mm/s, so one outside that range may be further off."], "structure": {"cell": {"a": 3.797, "c": 7.633}, "sites": [["Sr", "1a", 0, 0, 0], ["La", "1b", 0, 0, 0.5], ["Au", "2h", 0.5, 0.5, 0.2749]], "relaxed_in": "r²SCAN", "starting_structure": "a calculated one from the Alexandria database"}, "values": {"sites": {"Au": {"isomer_shift_mm_per_s": null, "quadrupole_splitting_mm_per_s": -0.52, "Vzz_1e21_V_per_m2": -4.88, "asymmetry": 0, "Vzz_axis": "along c (towards a neighbouring Au)"}}}, "ground_state": {"method": "r²SCAN", "program": "dft", "energy_above_hull_meV_per_atom": 39, "magnetic_order": "none"}, "notes_on_the_results": {"notes": ["The parameters are for atoms at rest. Velocities are for the γ ray of 77.3 keV. The splitting has the sign of eQVzz, for the ground level's tabulated quadrupole moment Q of +547 mb (Stone, IAEA, INDC(NDS)-0833, 2021).", "At Au the isomer shift comes out as +6.86 mm/s.", "By Löwdin's projections in the DFT code, Au's d orbitals hold 9.63 electrons, and dxy + dx²−y² − (dxz + dyz)/2 − dz² is −0.01, with z along the axis of Vzz. These counts move charge from anions to cations, so they compare only between sites with like neighbours, and to about 0.03 electron. A positive imbalance makes Vzz more positive, but uneven p orbitals, which aren't counted, often outweigh it.", "The isomer shift is against a source in Pt, from the density at the nucleus by a straight line that is fitted to the measured shifts of 12 sites. It misses those by nearly a fifth of their range, so the shift isn't given as a value.", "The remaining notes are on the crystal's structure and ground state.", "Another structure of this formula, one from Alexandria in space group Amm2, lies 16 meV per atom below the crystal."]}, "run_times": {"this_property": ["r²SCAN single point with electric field gradients (4 atoms, 8,820 k-points): 3.5 min on 4 vCPUs (Intel Xeon).", "r²SCAN single point with electric field gradients on a coarser k-mesh as a check (4 atoms, 3,584 k-points): 39 s on 4 vCPUs (Intel Xeon).", "r²SCAN single point (4 atoms, 1,960 k-points): 27 s on 4 vCPUs (Intel Xeon).", "Together these used 18 vCPU-minutes."]}}